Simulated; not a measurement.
{"film": "amorphous In–Zn oxide (In:Zn = 1:5)", "defect": "an oxygen vacancy", "method": "Plane-wave PAW DFT in VASP 6.6.1, with the potentials In_d, Ga_d_GW, Zn, O and H, at 450 eV, in a periodic amorphous cell of about 72 metal atoms, made self-consistent at the one k-point (¼, ¼, ¼). Each run begins with a rough one in PBEsol, which in a charged cell gives a BRMIX warning, as it starts from neutral atoms. Every run is a single point at a structure that r²SCAN relaxed in our DFT code, in a cell that a learned potential had quenched. A defect's structure is a minimum from a search about one site. It needn't be the lowest there, nor its charge the stable one. The cell has one defect for about 100 O, and a uniform background cancels any charge. Its O are matched to the perfect film's by the least movement, which also names any vacant site, and a distance from the defect is from the nearest of that site and its H. r²SCAN and LAK are meta-GGAs, and HSE06 is a screened hybrid. A shift is a core electron's binding energy, as XPS sees it, less its element's mean in the perfect cell. An initial-state shift has no hole, and is that of the depth of r²SCAN's 1s level, for the metals too. A shift with the hole comes from the cost in total energy of taking an electron from one atom's O 1s, In 3d, Ga 2p or Zn 2p shell and out of the cell, while the valence electrons relax, without spin, and the atoms and the other core electrons are held. That cost less the 1s level's depth is set against its mean over eight O, or two atoms of that metal, drawn at random from the perfect cell, and the difference is added to the initial-state shift. A defect's cell is aligned with the perfect one on the levels of the half of the atoms that lie furthest from the defect. The atoms described are any hydroxyl's O, the nearest metal to any H on metal and, where electrons are trapped, the nearby metal or pair of metals whose spheres gain most s electrons in r²SCAN. Beside an H, those must also match the metals that hold the electrons in our DFT code. If that leaves no O or no metal, the most changed one is added, which is that within 4 Å whose 1s level the defect moves most, up or down. In, Ga and Zn count as bonded to O within 2.65, 2.35 and 2.5 Å, and to H within 2.45, 2.2 and 2.25, and H to O within 1.3.", "film's_making": "The film is modelled by 6 cubic, periodic and stoichiometric cells of 150 atoms, with no surface and no hydrogen of their own. A learned potential cooled each from a melt, at 30 K/ps from 1,900 to 700 K, at no pressure. Most compositions were cooled more slowly, but those like this one then tend to crystallise. 2 more of this film's cells were dropped for beginning to crystallise. r²SCAN relaxed the cells to zero pressure, though a cube keeps a shear stress of about 1 GPa, and aged them: it put a vacancy (neutral, and +2) or a proton at each O, or a hydride beside each metal atom, relaxed, undid that and relaxed again, and kept any form that was over 0.04 eV lower with no O–O or metal–metal bond. A wider search can still find lower ones. A sputtered or ALD film isn't made so, and its structure may differ.", "known_errors": "An initial-state shift can have the wrong sign beside a defect: in our first 450 or so defects, r²SCAN's hole added 0.4 to 1.0 eV at a hydroxyl, and took 0.3 to 1.0 eV from a metal with trapped electrons, 0.2 ± 0.1 from a hydride's metal and 0.1 ± 0.2 from an O beside a vacancy. Beside a charged defect that was alone, with no free carriers, the shifts would be roughly 0.2 eV higher for each positive charge and lower for each negative one, which can be 100% of them, and that isn't added. The few drawn atoms leave the zero of the shifts with a hole unsure by about 0.04 eV, or 8% of a shift of 0.5 eV. In five defects' cells, a cutoff of 600 eV or four k-points moved r²SCAN's shifts by at most 0.01 eV, or 2% of their mean size. Between gases, such shifts were within about 5% of those of PySCF with all electrons, though each metal had only two or three gases. No larger cell was tried, and no second code has repeated a film.", "lab_check": "Against hydroxyls' measured O 1s shifts in eight crystalline hydroxides and oxyhydroxides, r²SCAN's were 14% (0.16 eV) off on average, mostly too small, which passes our bar of 25%. LAK's and HSE06's were 12% off. In amorphous InGaZnO₄, ZnGa₂O₄ and ZnAl₂O₄, seven separations of O 1s from a metal's line, less the same in that metal's own oxide, were 92% (0.23 eV) off in r²SCAN, which misses that bar, though the sources themselves scatter by 0.1 to 0.3 eV. The shifts of metal–metal bonds in GaSe and InSe had the right sign and were 33% too small, but are too few for a test. No shift at a vacancy or a hydride was checked.", "series": "XPS shifts: oxygen vacancies in amorphous In–Zn oxide (In:Zn = 1:5)", "cell": {"name": "cell 2, site 101", "atoms_with_no_defect": "In12 Zn60 O78", "side_Å": 12.24, "film's_density_g/cm³": 5.92}, "charge": "0", "metals_about_the_vacant_site_in_the_perfect_film": "In3Zn2", "atoms_within_4_Å_of_the_defect_or_described_below,_by_their_numbers_in_this_cell,_xyz_in_Å": "the vacant site: 0.00 0.00 0.00; In 9: -0.08 -1.17 -0.98; Zn 41: 0.65 1.47 -1.47; Zn 51: 0.46 1.90 1.18; O 117: -1.52 1.87 0.83; In 11: -2.36 -0.01 1.08; O 89: 0.28 -2.49 0.72; In 1: 0.70 -1.12 2.28; O 113: -2.26 -1.46 -0.46; O 139: 1.83 2.28 -0.19; O 75: 0.92 0.86 2.82; O 119: 1.87 -1.83 -1.79; O 133: -1.44 -0.92 2.69; O 87: 2.68 -1.24 1.52; Zn 35: 2.37 -2.56 0.11; O 86: -0.85 -1.37 -3.10; O 121: 1.51 0.85 -3.10; Zn 24: -2.25 2.58 -1.04; O 109: -0.63 2.80 -2.16; Zn 28: -2.65 -0.70 -2.40; O 73: -3.22 1.00 -1.74", "about_this_form": ["In r²SCAN this form's highest filled level lies 0.3 to 0.7 eV under the conduction edge. "], "atoms": [{"line": "O 1s of atom 117", "is": "the most changed O within 4 Å", "neighbours_(and_how_many_O_each_metal_has)": "Zn at 2.01 Å (4 O), Zn at 2.02 Å (4 O), In at 2.07 Å (4 O), Zn at 2.13 Å (5 O)", "from_the_defect_Å": 2.55, "in_the_perfect_film": "Zn at 1.94 Å (4 O), Zn at 1.97 Å (5 O), Zn at 2.10 Å (5 O), In at 2.12 Å (6 O)", "moved_from_there_Å": 0.26, "initial-state_shift_in_r²SCAN_eV": 0.5, "of_which_the_change_from_the_perfect_film_eV": 0.78, "shift_with_the_hole_eV": {"r²SCAN": 0.32, "LAK": 0.3, "HSE06": 0.32}}, {"line": "In 3d of atom 9", "is": "a metal with a share of the trapped electrons", "neighbours": "O at 2.19, 2.22, 2.26 and 2.26 Å; nearest metal Zn at 2.78 Å", "from_the_defect_Å": 1.53, "in_the_perfect_film": "O at 2.13, 2.15, 2.16, 2.20, 2.20 and 2.25 Å; nearest metal Zn at 2.99 Å", "moved_from_there_Å": 0.68, "s_electrons_gained_in_r²SCAN": 0.16, "initial-state_shift_in_r²SCAN_eV": 0.22, "of_which_the_change_from_the_perfect_film_eV": 0.63, "shift_with_the_hole_eV": {"r²SCAN": -0.49, "LAK": -0.47, "HSE06": -0.58}}, {"line": "Zn 2p of atom 41", "is": "a metal with a share of the trapped electrons", "neighbours": "O at 1.92, 1.94 and 1.98 Å; nearest metal Zn at 2.69 Å", "from_the_defect_Å": 2.18, "in_the_perfect_film": "O at 1.93, 1.94, 2.03 and 2.04 Å; nearest metal Zn at 2.67 Å", "moved_from_there_Å": 0.2, "s_electrons_gained_in_r²SCAN": 0.06, "initial-state_shift_in_r²SCAN_eV": 0.41, "of_which_the_change_from_the_perfect_film_eV": 0.61, "shift_with_the_hole_eV": {"r²SCAN": -0.27, "LAK": -0.41, "HSE06": -0.32}}], "other_atoms_within_4_Å": {"columns": "the atom (and its neighbours), its distance from the defect in Å, its initial-state shift in r²SCAN, and the change in that from the perfect film, in eV", "rows": ["Zn 51 (4 O, was 5 O) 2.28 0.04 0.54", "In 11 (4 O, was 6 O) 2.59 0.55 0.74", "O 89 (In2Zn2) 2.61 -0.06 0.28", "In 1 (5 O, was 6 O) 2.63 -0.42 0.34", "O 113 (In3Zn) 2.73 0.35 0.46", "O 139 (Zn4) 2.93 -0.39 0.12", "O 75 (In2Zn) 3.09 -0.24 0.33", "O 119 (In3Zn) 3.17 0.01 0.01", "O 133 (In2Zn2) 3.19 0.54 0.40", "O 87 (InZn3) 3.32 -0.32 0.08", "Zn 35 (5 O) 3.49 -0.50 -0.09", "O 86 (In3Zn2, was In2Zn2) 3.49 -0.08 0.05", "O 121 (InZn3) 3.55 0.24 0.10", "Zn 24 (5 O) 3.58 0.01 0.23", "O 109 (InZn3) 3.59 0.30 0.01", "Zn 28 (4 O, was 5 O) 3.64 0.19 0.05", "O 73 (Zn4, was InZn3) 3.79 -0.04 0.19"]}, "initial-state_shifts_in_r²SCAN_of_the_cell's_77_O": {"mean_change_from_the_perfect_film_of_the_12_within_4_Å_eV": 0.23, "greatest_eV": {"here": 0.75, "at_the_same_sites_in_the_perfect_film": 0.79}, "number_over_+0.8_eV": {"here": 0, "at_the_same_sites_in_the_perfect_film": 0}}, "mean_seconds_for_one_hole_on_16_vCPUs,_with_the_last_two_starting_from_r²SCAN's_orbitals": {"the start in PBEsol": 175, "r²SCAN": 280, "LAK": 369, "HSE06": 1837}, "run_times": ["r²SCAN ground state, with core levels and field gradients, in VASP, 2 runs (149 to 150 atoms): 415 to 463 s each on 16 vCPUs (Intel Xeon).", "single points with a core hole in r²SCAN, then LAK, then HSE06, in VASP, 3 runs (149 atoms): 2,314 to 2,987 s each on 16 vCPUs (AMD EPYC, Intel Xeon).", "LAK ground state, with core levels and field gradients, in VASP (149 atoms): 361 s on 16 vCPUs (AMD EPYC).", "HSE06 ground state, with core levels and field gradients, in VASP (149 atoms): 1,624 s on 16 vCPUs (Intel Xeon)."]}